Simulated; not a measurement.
{"formula": "YMnNiSi2", "space_group": "I-4m2", "property": "electric field gradients and quadrupole couplings", "method": {"name": "r²SCAN", "program": "our DFT code", "known_error": "In our tests on 74 crystals, none a known magnet or with a U, 83 quadrupole couplings lay typically 10% from the measured ones, but small ones can be far off, and in four salts with nearly degenerate d orbitals Fe's Mössbauer splittings were mostly 1.6 to 3 times too large."}, "notes": ["The gradients are for atoms at rest. Vzz is the tensor's principal value of largest size. A coupling is the size of eQVzz/h, for the isotope's tabulated quadrupole moment Q (Stone, IAEA, INDC(NDS)-0833, 2021).", "The gradient at Ni is less sure than the known error says. In our repeats of gradients over 0.3 × 10²¹ V/m² that passed our other checks, our DFT code's and VASP's sizes differed by over a quarter at 17 of 48 sites of Ni and 12 of 44 of Ir, against 4% of all others.", "The gradients are those of the magnetic state, whose order, uneven filling of the orbitals or slight distortion can give a site a gradient or an asymmetry that the structure's symmetry forbids. Where it makes a site's atoms differ, the largest is given. An NQR line leaves out the hyperfine field of that order, which would split it.", "The remaining notes are on the crystal's structure and ground state.", "r²SCAN can give a metal moments that are too large, or that the real one lacks, and can choose the wrong order."], "caution": "Some of these results are doubtful; see the notes after them.", "values": {"sites": {"Y": {"Vzz_1e21_V_per_m2": -0.58, "asymmetry": 0.0}, "Mn": {"Vzz_1e21_V_per_m2": 0.06, "asymmetry": 0.0, "Vzz_axis": "along c", "isotope": "55Mn", "quadrupole_coupling_size_MHz": 0.462, "highest_NQR_line_MHz": 0.139}, "Ni": {"Vzz_1e21_V_per_m2": 1.47, "asymmetry": 0.0, "isotope": "61Ni", "quadrupole_coupling_size_MHz": 5.75, "highest_NQR_line_MHz": 2.87}, "Si": {"Vzz_1e21_V_per_m2": -2.19, "asymmetry": 0.75}}}, "structure": {"cell": {"a": 3.963, "c": 10.072}, "sites": [["Y", "2a", 0, 0, 0], ["Mn", "2c", 0, 0.5, 0.25], ["Ni", "2d", 0, 0.5, 0.75], ["Si", "4e", 0, 0, 0.3815]], "relaxed_in": "r²SCAN", "starting_structure": "a calculated one from the Open Quantum Materials Database"}, "ground_state": {"method": "r²SCAN", "program": "our DFT code", "energy_above_hull_meV_per_atom": 13, "magnetic_order": "ferromagnetic"}, "notes_on_the_results": {"notes": ["At Mn, a coarser mesh of k-points changes the gradient by 40%.", "By Löwdin's projections, Mn's d orbitals hold 5.69 electrons, and dxy + dx²−y² − (dxz + dyz)/2 − dz² is +0.03, with z along the axis of Vzz. These counts move charge from anions to cations, so they compare only between sites with like neighbours, and to about 0.03 electron. A positive imbalance makes Vzz more positive, but uneven p orbitals, which aren't counted, often outweigh it.", "At Y, Ni and Si, a coarser mesh of k-points may change the gradient by up to a quarter, or by 0.04 × 10²¹ V/m² where it is small."]}, "run_times": {"this_property": ["Our DFT code, r²SCAN single point with electric field gradients (5 atoms, 5,400 k-points, spin-polarised): 63 s on 16 vCPUs (AMD EPYC).", "Our DFT code, r²SCAN single point with electric field gradients (5 atoms, 2,304 k-points, spin-polarised): 40 s on 4 vCPUs (AMD EPYC).", "Our DFT code, r²SCAN single point (5 atoms, 2,304 k-points, spin-polarised): 93 s on 4 vCPUs (AMD EPYC).", "Together these used 26 vCPU-minutes."]}}